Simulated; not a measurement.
{"formula": "YAg6Al6", "space_group": "Immm", "property": "relaxed structure and formation energy", "method": {"name": "r²SCAN", "program": "dft", "known_error": "On alloys and other crystals with few anions or none in our tests, it missed measured formation enthalpies by 0.05 eV per atom and volumes by 1.5% on average. Its competing phases and elements may have used any of our builds. Put on one zero, their energies agreed within 0.13 meV per atom in nine of ten, but about one magnetic run in fifty ended in another state."}, "notes": ["A learned potential took the relaxation's first steps, and DFT finished it. No distortion of lower symmetry was looked for, except any that an order of spins or orbitals brings, so the crystal may be unstable against one.", "The hull is built from a list of measured and predicted phases of these elements, in the same method. Most of those were relaxed by a learned potential and then loosely by DFT, which in a few left the potential's cell as it was.", "In our tests the cohesive energies of 22 transition metals missed by 0.4 eV per atom on average, and a compound carries its elements' errors in proportion.", "The states at the Fermi level are averaged over about 0.1 eV.", "A label such as Ag1 counts that element's sites, in the structure's order.", "The formation energy is relative to hcp Y (ferromagnetic in r²SCAN, unlike the real metal; the moments lower that metal by about 40 meV per Y atom), fcc Ag and fcc Al."], "caution": "Some of these results are doubtful; see the notes after them.", "values": {"formation_energy_eV_per_atom": -0.192, "energy_above_hull_meV_per_atom": 8, "cohesive_energy_eV_per_atom": 3.49, "band_gap_eV": 0.0, "states_at_fermi_level_per_eV_per_atom": 0.27, "unenhanced_sommerfeld_coefficient_mJ_per_K2_per_mol_of_atoms": 0.64, "density_g_per_cm3": 6.62, "volume_Å3_per_atom": 17.32, "magnetic_order": "none", "dimensions_of_bonding": 3, "is_polar": false, "nearest_neighbours_Å": {"Ag–Al": 2.67, "Al–Al": 2.68, "Y–Ag": 3.06}, "neighbours": {"Y": "8 Ag (2 at 3.06 and 6 at 3.23 Å) and 12 Al (4 at 3.39 and 8 at 3.51 Å)", "Ag1": "6 Al (4 at 2.81 and 2 at 2.85 Å), 7 Ag (1 at 2.89, 2 at 3.19 and 4 at 3.36 Å) and 1 Y at 3.06 Å", "Ag2": "6 Al (4 at 2.77 and 2 at 2.82 Å), 7 Ag (1 at 2.86, 2 at 3.03 and 4 at 3.36 Å) and 1 Y at 3.23 Å", "Ag3": "6 Al (4 at 2.67 and 2 at 2.76 Å), 4 Ag (2 at 3.03 and 2 at 3.19 Å) and 2 Y at 3.23 Å", "Al1": "4 Al at 2.69 Å, 6 Ag (2 at 2.76, 2 at 2.82 and 2 at 2.85 Å) and 2 Y at 3.39 Å [distorted icosahedron]", "Al2": "6 Ag (2 at 2.67, 2 at 2.77 and 2 at 2.81 Å), 4 Al (2 at 2.68 and 2 at 2.69 Å) and 2 Y at 3.51 Å [icosahedron]"}, "lowest_mixture_of_other_formulas": [{"formula": "YAg7Al5", "space_group": "Imm2", "share_of_atoms": 0.8, "formation_energy_eV_per_atom": -0.209, "structure_is_from": "OQMD"}, {"formula": "Al", "share_of_atoms": 0.108}, {"formula": "YAg2Al3", "space_group": "P6/mmm", "share_of_atoms": 0.092, "formation_energy_eV_per_atom": -0.36, "structure_is_by_analogy": true}], "energy_above_that_mixture_meV_per_atom": 8}, "structure": {"cell": {"a": 5.36, "b": 9.016, "c": 9.321}, "sites": [["Y", "2a", 0, 0, 0], ["Ag", "4g", 0, 0.3396, 0], ["Ag", "4i", 0, 0, 0.3466], ["Ag", "4j", 0.5, 0, 0.1944], ["Al", "4h", 0, 0.2693, 0.5], ["Al", "8k", 0.25, 0.25, 0.25]], "relaxed_in": "r²SCAN", "before_relaxation": {"source": "a calculated one from the Alexandria database", "space_group": "Immm", "cell": {"a": 5.391, "b": 9.104, "c": 9.418}, "sites": [["Y", "2a", 0, 0, 0], ["Ag", "4g", 0, 0.3392, 0], ["Ag", "4i", 0, 0, 0.3457], ["Ag", "4j", 0.5, 0, 0.1941], ["Al", "4h", 0, 0.2703, 0.5], ["Al", "8k", 0.25, 0.25, 0.25]]}}, "notes_on_the_results": {"notes": ["Learned potentials relaxed some other structures of this formula and put them higher, and DFT didn't calculate them, so one may still be lower.", "The relaxed crystal is itself among the listed phases, one from Alexandria.", "No lower state came from starting with parallel spins."]}, "run_times": {"relaxation_and_ground_state": ["The learned potential PET-MAD, first guess at the structure, which DFT may not use (13 atoms): 16 s on 4 vCPUs (AMD EPYC).", "r²SCAN single point, 4 runs (13 atoms): from 10 s (160 k-points, light settings) to 28 s (160 k-points, spin-polarised, light settings) on 4 vCPUs (AMD EPYC), summing to 71 s.", "r²SCAN single point (13 atoms, 384 k-points): 8 s on 16 vCPUs (AMD EPYC).", "r²SCAN relaxation (13 atoms, 160 k-points, 6 steps): 11 s on 16 vCPUs (AMD EPYC).", "r²SCAN single point with band energies (13 atoms, 180 k-points, bands at 182 k-points): 13 s on 16 vCPUs (AMD EPYC).", "Together these used 14 vCPU-minutes."]}}